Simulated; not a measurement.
{"series": "Binding of C₄H₄O₅²⁻, to give M(II) with 1 × L-malate, at a net charge of 0", "what_changes": "the element M", "about": "These values are gathered from the members' own records, and the series may have further members that aren't given here. A pair of members is compared in the methods that have both. The methods disagree on it if two put it in opposite orders, each by more than any stated margin, and it's otherwise too close to tell if one is within that margin. Signs are counted likewise. A percentage is null where the mean size is within the margin. Agreement between methods doesn't show that they're right.", "quantities": [{"quantity": "log₁₀ K of binding, with 12 outer waters", "methods_and_checks": ["Single points in def2-TZVPD and SMD water, with any CCSD(T) in a local approximation (DLPNO) and near its basis limit, on B3LYP-D4's structures and vibrations of the lowest forms that a learned potential proposed, at 25 °C. Any CCSD(T) has ωB97M-V's outer waters. All methods share their arrangements, which scatter by about 6 kJ/mol a solute, so small differences between members may be chance. Against 553 binding constants that were measured, or follow from measured constants, ωB97M-V's values with 12 outer waters were 2.5 powers of ten off on average (50% of their mean size), with a mean error of +1.8. The other methods' average misses were: PBE0-D3(BJ) 3.3, r²SCAN-D4 2.9, CCSD(T) 2.5 (on 131). Between like-charged cases that differ only in the ion or the ligand, the 2741 changes were off by 67% of their measured mean size, and 92% of the 1754 of a power of ten or more had the right sign. Within one oxidation state, the 2708 changes were off by 67% of their measured mean size, and 92% of the 1736 of a power of ten or more had the right sign. The check of ωB97M-V, whose marks were 2 powers of ten, 50% and 85%, was missed."], "members": [{"member": "Co", "note": "[Co(H₂O)₆]²⁺ + C₄H₄O₅²⁻ ⇌ [Co(C₄H₄O₅)(H₂O)₃] + 3 H₂O.", "ωB97M-V": 6.7, "PBE0-D3(BJ)": 8.7, "r²SCAN-D4": 8.6}, {"member": "Ni", "note": "[Ni(H₂O)₆]²⁺ + C₄H₄O₅²⁻ ⇌ [Ni(C₄H₄O₅)(H₂O)₅] + H₂O.", "ωB97M-V": 8.3, "PBE0-D3(BJ)": 7.7, "r²SCAN-D4": 8.7}, {"member": "Cu", "note": "[Cu(H₂O)₆]²⁺ + C₄H₄O₅²⁻ ⇌ [Cu(C₄H₄O₅)(H₂O)₅] + H₂O.", "ωB97M-V": 8.4, "PBE0-D3(BJ)": 8.6, "r²SCAN-D4": 9.2}, {"member": "Zn", "note": "[Zn(H₂O)₆]²⁺ + C₄H₄O₅²⁻ ⇌ [Zn(C₄H₄O₅)(H₂O)₅] + H₂O.", "ωB97M-V": 7.1, "PBE0-D3(BJ)": 7.2, "r²SCAN-D4": 7.8}], "agreement": {"margin": 0.5, "all methods": {"on_each_member's_sign": {"agree": 4, "disagree": 0}, "on_each_pair's_order": {"agree": 1, "disagree": 1, "too_close_to_tell": 4}}, "PBE0-D3(BJ) against ωB97M-V": {"on_each_member's_sign": {"agree": 4, "disagree": 0}, "on_each_pair's_order": {"agree": 1, "disagree": 1, "too_close_to_tell": 4}, "mean_difference": 0.425, "mean_absolute_difference_as_percent_of_the_mean_size": 9.5, "mean_absolute_difference_in_changes_between_members_as_percent_of_their_mean_size": 125.4}, "r²SCAN-D4 against ωB97M-V": {"on_each_member's_sign": {"agree": 4, "disagree": 0}, "on_each_pair's_order": {"agree": 3, "disagree": 0, "too_close_to_tell": 3}, "mean_difference": 0.95, "mean_absolute_difference_as_percent_of_the_mean_size": 12.5, "mean_absolute_difference_in_changes_between_members_as_percent_of_their_mean_size": 73.0}}}, {"quantity": "log₁₀ K of binding, with no outer waters", "methods_and_checks": ["Single points in def2-TZVPD and SMD water, with any CCSD(T) in a local approximation (DLPNO) and near its basis limit, on B3LYP-D4's structures and vibrations of the lowest forms that a learned potential proposed, at 25 °C. Each species' form was chosen by ωB97M-V, allowing for outer waters, and so needn't be its lowest without them, or in another method. Against 553 binding constants that were measured, or follow from measured constants, ωB97M-V's values with no outer waters were 9.3 powers of ten off on average (185% of their mean size), with a mean error of +9.3. The other methods' average misses were: PBE0-D3(BJ) 10.0, r²SCAN-D4 10.1, LC-ωPBE-D3(BJ) 10.4, CCSD(T) 9.1 (on 188). Between like-charged cases that differ only in the ion or the ligand, the 2741 changes were off by 121% of their measured mean size, and 93% of the 1754 of a power of ten or more had the right sign. Within one oxidation state, the 2708 changes were off by 120% of their measured mean size, and 93% of the 1736 of a power of ten or more had the right sign. The check of ωB97M-V, whose marks were 2 powers of ten, 50% and 85%, was missed."], "members": [{"member": "Co", "note": "[Co(H₂O)₆]²⁺ + C₄H₄O₅²⁻ ⇌ [Co(C₄H₄O₅)(H₂O)₃] + 3 H₂O.", "ωB97M-V": 13.9, "PBE0-D3(BJ)": 13.6, "r²SCAN-D4": 14.0, "LC-ωPBE-D3(BJ)": 14.8}, {"member": "Ni", "note": "[Ni(H₂O)₆]²⁺ + C₄H₄O₅²⁻ ⇌ [Ni(C₄H₄O₅)(H₂O)₅] + H₂O.", "ωB97M-V": 12.2, "PBE0-D3(BJ)": 12.5, "r²SCAN-D4": 13.7, "LC-ωPBE-D3(BJ)": 11.8}, {"member": "Cu", "note": "[Cu(H₂O)₆]²⁺ + C₄H₄O₅²⁻ ⇌ [Cu(C₄H₄O₅)(H₂O)₅] + H₂O.", "ωB97M-V": 13.7, "PBE0-D3(BJ)": 14.3, "r²SCAN-D4": 16.0, "LC-ωPBE-D3(BJ)": 13.6}, {"member": "Zn", "note": "[Zn(H₂O)₆]²⁺ + C₄H₄O₅²⁻ ⇌ [Zn(C₄H₄O₅)(H₂O)₅] + H₂O.", "ωB97M-V": 11.0, "PBE0-D3(BJ)": 11.3, "r²SCAN-D4": 12.3, "LC-ωPBE-D3(BJ)": 10.4}], "agreement": {"margin": 0.5, "all methods": {"on_each_member's_sign": {"agree": 4, "disagree": 0}, "on_each_pair's_order": {"agree": 4, "disagree": 1, "too_close_to_tell": 1}}, "PBE0-D3(BJ) against ωB97M-V": {"on_each_member's_sign": {"agree": 4, "disagree": 0}, "on_each_pair's_order": {"agree": 5, "disagree": 0, "too_close_to_tell": 1}, "mean_difference": 0.225, "mean_absolute_difference_as_percent_of_the_mean_size": 3.0, "mean_absolute_difference_in_changes_between_members_as_percent_of_their_mean_size": 26.5}, "r²SCAN-D4 against ωB97M-V": {"on_each_member's_sign": {"agree": 4, "disagree": 0}, "on_each_pair's_order": {"agree": 4, "disagree": 0, "too_close_to_tell": 2}, "mean_difference": 1.3, "mean_absolute_difference_as_percent_of_the_mean_size": 10.2, "mean_absolute_difference_in_changes_between_members_as_percent_of_their_mean_size": 66.7}, "LC-ωPBE-D3(BJ) against ωB97M-V": {"on_each_member's_sign": {"agree": 4, "disagree": 0}, "on_each_pair's_order": {"agree": 5, "disagree": 0, "too_close_to_tell": 1}, "mean_difference": -0.05, "mean_absolute_difference_as_percent_of_the_mean_size": 3.9, "mean_absolute_difference_in_changes_between_members_as_percent_of_their_mean_size": 47.1}}}, {"quantity": "the product's shortest bond from the centre to that ligand, in Å", "methods_and_checks": ["B3LYP-D4 in C-PCM water, with no outer waters. Each species' form was chosen by ωB97M-V, allowing for outer waters, and so needn't be its lowest without them, or in another method."], "members": [{"member": "Co", "note": "In [Co(C₄H₄O₅)(H₂O)₃].", "B3LYP-D4": 2.047}, {"member": "Ni", "note": "In [Ni(C₄H₄O₅)(H₂O)₅].", "B3LYP-D4": 2.038}, {"member": "Cu", "note": "In [Cu(C₄H₄O₅)(H₂O)₅].", "B3LYP-D4": 1.962}, {"member": "Zn", "note": "In [Zn(C₄H₄O₅)(H₂O)₅].", "B3LYP-D4": 2.059}]}]}